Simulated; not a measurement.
{"formula": "FePdTeO6", "space_group": "P4_2nm", "property": "surface energy and band edges", "of": {"face": "(1 0 1)", "terminations": ["O, with FeO at 0.22 Å beneath it as cut", "O, with Te at 0.16 Å, O at 0.29 Å and O at 1.44 Å beneath it as cut"]}, "method": {"name": "r²SCAN on a slab, with HSE06 for the band edges that are marked so", "program": "dft", "known_error": "Magnets with a gap are untested, and on ten faces of other crystals ionisation energies were on average 0.8 eV too low in r²SCAN and 0.4 eV off in HSE06, and up to 1.7 and 1.1 too low."}, "notes": ["The slab was started in the crystal's magnetic order, and no other was tried at the face.", "The band edges are the crystal's own, and leave out the face's states in the gap, which either side may hold.", "The moments are sizes, for each element's outermost atoms, however deep those lie. Each is within a sphere whose radius is about 0.4 of its atom's shortest bond, so a change in that bond at the face changes the value by that alone.", "The cut breaks 8.4 Fe–O (1.97 to 2.02 Å) and 8.4 Te–O (1.93 to 1.94 Å) bonds per nm², for the two new faces together.", "The slab's two sides differ, so its energy and stress are their means, and any pair of numbers is in the order of the terminations.", "The slab's atoms weren't shaken in DFT, so any distortion that orders the orbitals at the face may have been missed. In our tests with a U on six faces whose ions have a choice of orbitals, shaking lowered two surface energies, by 12 and 23%.", "The slab is bare and stoichiometric. A learned potential (PET-OMat) chose its cut and starting positions, from which r²SCAN relaxed it, with its middle held. A reconstruction may have been missed.", "The values leave out spin–orbit coupling.", "The remaining notes are on the crystal's structure and ground state.", "r²SCAN can choose the wrong magnetic order, or give one to a crystal that really has none."], "caution": "Some of these results are doubtful; see the notes after them.", "values": {"mean_surface_energy_J_per_m2": 1.14, "ionisation_energy_eV": [6.55, 5.81], "electron_affinity_eV": [6.11, 5.37], "ionisation_energy_hse06_eV": [7.72, 6.6], "electron_affinity_hse06_eV": [6.01, 4.89], "filled_surface_states_above_valence_top_eV": 0.38, "mean_tensile_surface_stress_averaged_over_directions_N_per_m": 0.1, "outer_atoms_move_out_from_slab_middle_A": [{"O": -0.14}, {"O": -0.17}], "moment_within_spheres_of_topmost_atoms_μB": [{"Fe": 3.33, "Pd": 0.01}, {"Fe": 3.86, "Pd": 0.0}], "their_moment_within_spheres_in_the_crystal_μB": [{"Fe": 3.8, "Pd": 0.48}, {"Fe": 3.8, "Pd": 0.48}]}, "structure": {"cell": {"a": 4.655, "c": 9.251}, "sites": [["Fe", "2a", 0, 0, 0], ["Pd", "2a", 0, 0, 0.3308], ["Te", "2a", 0, 0, 0.6652], ["O", "4c", 0.1864, 0.1864, 0.827], ["O", "4c", 0.1948, 0.1948, 0.5069], ["O", "4c", 0.2038, 0.2038, 0.1578]], "relaxed_in": "r²SCAN", "starting_structure": "a calculated one from the Alexandria database", "slab": {"atoms": 180, "thickness_A": 21.0, "surface_cell": {"a": 9.31, "b": 10.25, "gamma": 90.0}}}, "ground_state": {"method": "r²SCAN", "program": "dft", "energy_above_hull_meV_per_atom": 19, "magnetic_order": "antiferromagnetic", "kind_of_order_is_decided_in_this_method": false}, "notes_on_the_results": {"notes": ["The slab has a gap of at most 0.2 eV. That may be because its faces have states of their own or charge passes between them, but also because its d or f electrons have filled other orbitals than in the crystal, so all its values are doubtful.", "In r²SCAN+U (U = 2.5 eV on Fe) the crystal has a gap of 0.19 eV. Here it's relaxed and cut without the U, which our slabs keep only for closed shells, or for magnets with a clear gap. The slab's d or f electrons may still have settled in other orbitals than the crystal's, which isn't checked directly.", "Another cut of this face gives 1.13 J/m², as the mean of its two sides.", "The remaining notes are on the crystal's structure and ground state.", "In its magnetic order, a distortion strains the crystal by up to 1.3% and shifts atoms by up to 0.09 Å, which is averaged out in the structure that is given.", "Without a U, the gap in r²SCAN of a compound with moments on an open d shell can be several times too narrow."]}, "run_times": {"this_property": ["The learned potential PET-OMat, first guess at the structure, which DFT may not use (36 atoms): 10 s on 4 vCPUs (Intel Xeon).", "The learned potential PET-OMat, screening and relaxations of candidate slabs, 5 runs: from 9 s (at most 96 atoms) to 9.7 min (at most 200 atoms, 8 faces) on 16 vCPUs, summing to 18 min.", "r²SCAN single point, 21 runs (spin-polarised): from 32 s (36 atoms, 112 k-points) to 9.6 min (216 atoms, 12 k-points, cell with vacuum) on 16 vCPUs, summing to 79 min.", "r²SCAN single point, 5 runs (216 atoms, spin-polarised, cell with vacuum): from 16 min (12 k-points) to 68 min (30 k-points) on 32 vCPUs (Intel Xeon), summing to 2.9 h.", "r²SCAN relaxation in a fixed cell, 12 runs (spin-polarised, cell with vacuum): from 3.2 min (108 atoms, 9 k-points, 6 steps) to 15 min (216 atoms, 6 k-points, 9 steps) on 16 vCPUs, summing to 94 min.", "r²SCAN relaxation in a fixed cell, 2 runs (216 atoms, 12 k-points, spin-polarised, cell with vacuum): 13 min (6 steps) and 41 min (12 steps) on 32 vCPUs.", "r²SCAN single point with band energies, 2 runs (216 atoms, 30 k-points, bands at 14 k-points, spin-polarised, cell with vacuum): 18 to 62 min each on 32 vCPUs.", "r²SCAN single point with band energies, 6 runs (spin-polarised): from 16 s (36 atoms, 48 k-points, bands at 1 k-point) to 23 min (180 atoms, 12 k-points, bands at 12 k-points, cell with vacuum) on 16 vCPUs, summing to 61 min.", "HSE06 single point with band energies (36 atoms, 20 k-points, bands at 4 k-points, spin-polarised): 79 s on 16 vCPUs (AMD EPYC).", "HSE06 single point, 4 runs (spin-polarised, cell with vacuum): from 7.8 min (72 atoms, 8 k-points) to 18 min (108 atoms, 4 k-points) on 16 vCPUs, summing to 50 min.", "Together these used 246 vCPU-hours.", "These runs were for 6 cuts of its faces together."]}}